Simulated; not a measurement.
{"material": "Ni3Sn", "structure_type": "space group Pmmn", "space_group": "Pmmn (59)", "method": "Plane-wave PAW DFT, on a perfect, fully ordered crystal. r²SCAN, PBEsol and RPBE each relaxed it at 0 K within its space group, and searched its primitive cell for a lower electronic or magnetic state. Each keeps its own lattice. The main method is r²SCAN, whose lattice and moments any further method takes, with no such search. Spin–orbit coupling is left out unless it's named. The linearised Boltzmann equation was solved with harmonic phonons and their couplings from density-functional perturbation theory. It leaves out thermal expansion, anharmonicity, defects, and scattering by other electrons or by spins. A mean resistivity is that of the mean conductivity. A mean free path is the Fermi surface's ρλ over the resistivity, unless it's weighted by the current.", "lab_check": "This method missed its lab check. At room temperature the main method differed from the measured phonon-limited resistivities of 10 compounds by a factor of 1.6 on average (7 too low). Studies of one compound can differ by 70%. It differed from 16 less certain values, most of which include defects' resistance, by a factor of 1.9 on average (15 too low).", "conventional_cell_by_method": {"r²SCAN": {"a_A": 4.2245, "b_A": 5.2791, "c_A": 4.4954}, "PBEsol": {"a_A": 4.2081, "b_A": 5.2572, "c_A": 4.4909}, "RPBE": {"a_A": 4.3139, "b_A": 5.3911, "c_A": 4.5991}}, "primitive_cell_in_r²SCAN": {"vectors_A": [[4.2245, 0.0, 0.0], [0.0, 5.2791, 0.0], [0.0, 0.0, 4.4954]], "fractional_sites": [["Ni", 0.0, 0.0, 0.1957], ["Ni", 0.5, 0.5, 0.8043], ["Ni", 0.0, 0.2522, 0.6689], ["Ni", 0.0, 0.7478, 0.6689], ["Ni", 0.5, 0.7522, 0.3311], ["Ni", 0.5, 0.2478, 0.3311], ["Sn", 0.0, 0.5, 0.1705], ["Sn", 0.5, 0.0, 0.8295]]}, "by_method": {"r²SCAN": {"resistivity_uohm_cm": {"295 K": {"along a": 6.89, "along b": 9.35, "along c": 7.53, "mean": 7.79}, "373 K": {"along a": 8.9, "along b": 12.1, "along c": 9.72, "mean": 10.1}, "673 K": {"along a": 16.7, "along b": 22.7, "along c": 18.3, "mean": 18.9}}, "at_295_K": {"mean_free_path_nm": {"along a": 12.7, "along b": 13.7, "along c": 12.8}, "current_weighted_mean_free_path_nm": {"along a": 13.7, "along b": 14.3, "along c": 13.7}}, "on_the_0_K_Fermi_surface": {"electron_phonon_coupling": 0.142, "transport_coupling": {"along a": 0.147, "along b": 0.142, "along c": 0.146}, "log_mean_phonon_meV": 17.9, "squared_plasma_energy_eV2": {"along a": 23.8, "along b": 16.8, "along c": 21.5}}}, "PBEsol": {"resistivity_uohm_cm": {"295 K": {"along a": 6.49, "along b": 8.97, "along c": 7.2, "mean": 7.42}, "373 K": {"along a": 8.4, "along b": 11.6, "along c": 9.33, "mean": 9.61}, "673 K": {"along a": 15.7, "along b": 21.9, "along c": 17.6, "mean": 18.0}}, "at_295_K": {"mean_free_path_nm": {"along a": 13.3, "along b": 14.2, "along c": 13.4}, "current_weighted_mean_free_path_nm": {"along a": 14.3, "along b": 14.9, "along c": 14.3}}, "on_the_0_K_Fermi_surface": {"electron_phonon_coupling": 0.133, "transport_coupling": {"along a": 0.136, "along b": 0.133, "along c": 0.136}, "log_mean_phonon_meV": 18.2, "squared_plasma_energy_eV2": {"along a": 23.4, "along b": 16.3, "along c": 20.9}}}, "RPBE": {"resistivity_uohm_cm": {"295 K": {"along a": 7.84, "along b": 10.8, "along c": 8.64, "mean": 8.94}, "373 K": {"along a": 10.1, "along b": 14.0, "along c": 11.1, "mean": 11.5}, "673 K": {"along a": 18.8, "along b": 26.3, "along c": 20.9, "mean": 21.6}}, "at_295_K": {"mean_free_path_nm": {"along a": 11.6, "along b": 12.3, "along c": 11.7}, "current_weighted_mean_free_path_nm": {"along a": 12.4, "along b": 13.0, "along c": 12.5}}, "on_the_0_K_Fermi_surface": {"electron_phonon_coupling": 0.14, "transport_coupling": {"along a": 0.144, "along b": 0.141, "along c": 0.144}, "log_mean_phonon_meV": 16.5, "squared_plasma_energy_eV2": {"along a": 20.6, "along b": 14.4, "along c": 18.5}}}, "r²SCAN with spin–orbit coupling": {"resistivity_uohm_cm": {"295 K": {"along a": 7.15, "along b": 9.7, "along c": 7.71, "mean": 8.05}, "373 K": {"along a": 9.25, "along b": 12.5, "along c": 9.96, "mean": 10.4}, "673 K": {"along a": 17.2, "along b": 23.5, "along c": 18.7, "mean": 19.5}}, "at_295_K": {"mean_free_path_nm": {"along a": 12.5, "along b": 13.5, "along c": 12.5}, "current_weighted_mean_free_path_nm": {"along a": 13.4, "along b": 14.1, "along c": 13.4}}, "on_the_0_K_Fermi_surface": {"electron_phonon_coupling": 0.142, "transport_coupling": {"along a": 0.147, "along b": 0.143, "along c": 0.147}, "log_mean_phonon_meV": 17.9, "squared_plasma_energy_eV2": {"along a": 23.0, "along b": 16.3, "along c": 21.0}}}}, "mean_resistivity_at_295_K": {"range_across_methods_as_percent_of_their_mean": 19.0, "over_copper's_in_the_same_functional": {"r²SCAN": 4.7, "PBEsol": 4.57, "RPBE": 4.79, "r²SCAN with spin–orbit coupling": 4.85}}, "convergence_in_r²SCAN_at_295_K": {"meshes": {"electrons": [15, 12, 12], "phonons": [3, 3, 3], "scattering": [16, 12, 12]}, "compared_with": "only a scattering mesh of half the divisions", "largest_change_of_the_resistivity_along_an_axis_percent": -0.5}, "run_times": ["r²SCAN relaxation of the crystal, with a search for lower electronic states, in the DFT code (8 atoms): 130 s on 32 vCPUs (Intel Xeon).", "PBEsol relaxation of the crystal, with a search for lower electronic states, in the DFT code (8 atoms): 109 s on 32 vCPUs (AMD EPYC 9755).", "RPBE relaxation of the crystal, with a search for lower electronic states, in the DFT code (8 atoms): 52 s on 32 vCPUs (AMD EPYC).", "r²SCAN phonons and phonon-limited resistivity, in the DFT code (8 atoms): 134 s on one H100.", "PBEsol phonons and phonon-limited resistivity, in the DFT code (8 atoms): 98 s on one H100.", "RPBE phonons and phonon-limited resistivity, in the DFT code, 2 runs (8 atoms): 1,350 to 2,501 s each on 32 vCPUs (AMD EPYC, AMD EPYC 9755).", "r²SCAN with spin–orbit coupling phonons and phonon-limited resistivity, in the DFT code (8 atoms): 606 s on one H100.", "r²SCAN phonons and phonon-limited resistivity, in the DFT code (8 atoms): 2,483 s on 32 vCPUs (Intel Xeon).", "PBEsol phonons and phonon-limited resistivity, in the DFT code (8 atoms): 2,606 s on 32 vCPUs (AMD EPYC 9755).", "r²SCAN with spin–orbit coupling phonons and phonon-limited resistivity, in the DFT code (8 atoms): 35,191 s on 32 vCPUs (AMD EPYC 9755)."]}